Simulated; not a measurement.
{"material": "AlN with Li on 12.5% of the cation sites and V on 12.5% of the cation sites, stress-free", "series": ["AlN with 6 Li on cation sites and 6 X on cation sites, in a cell of 48 formula units, stress-free: the element X changes", "AlN with n Li on cation sites and n V on cation sites, in a cell of 48 formula units, stress-free: the number n changes"], "method": "Plane-wave PAW DFT in our DFT code, with static nuclei, in a neutral periodic cell of 48 formula units, Al36Li6V6N48. Structures were searched with the learned potential PET-MAD, which also proposed the steps, and relaxed on r²SCAN+rVV10's forces at the k-point (¼, ¼, ¼). Values in r²SCAN, PBEsol and LDA are each relaxed again in that functional, on its own lattice, and HSE06's are single points on the r²SCAN+rVV10 structures. Energies, gaps and charges are taken on four k-points that include Γ, after a search for lower electronic states, which also tries spin in the main method, and in the others if the gap is narrow. A gap is between the last filled and the first empty level there, a defect's included. The smooth cutoff is centred at 570 eV, or 510 eV in HSE06. The cell's size and c/a are free, and it keeps its hexagonal shape. The cations are in one fixed quasi-random arrangement. Coordinations are Hoppe's effective ones, with their weighted bond lengths. The dopants' and vacancies' sites aren't searched again in the reversed state, so it can differ in energy. Uniform reversal is a climbing elastic band on which the columns of atoms along c are held in step. The atoms are otherwise free. A barrier is its top over the starting state. That top wasn't tested for a second unstable direction, so a lower way may lie beside it. The polarisation is half the charge that a reversal moves along c, by Berry phases. Those phases, and the images' and the reversed state's energies, are at (¼, ¼, ¼). The steepest slope is the field along c at which the band's own path would run downhill throughout. Nothing is relaxed in a field, so it only estimates the intrinsic coercive field. Real films switch by nuclei and moving walls, at lower fields. The free path holds no atoms, and its barrier depends on the cell's size. It was searched with PET-MAD, on which its way between the saddles rests. The other methods have only the saddle that is highest in the main one.", "known_errors": ["The checks against measurements give mean differences, for r²SCAN+rVV10 unless another method is named. Our marks were set beforehand. A value's is in brackets, and changes between compositions or stresses have to be within 50% of their size, with 80% going the right way.", "The polarisation, against the remanent one of AlScN, AlBN, AlYN, AlGdN, GaScN and ZnMgO films: 7% off on 15 values (mark 10%); the changes are 37% off; 6 of 6 go the right way. This met our marks.", "The steepest slope of a uniform reversal's energy against its polarisation, in stress-free cells, against alloy films' coercive fields: 4.0 times as large on 9 values (mark 50%). This missed our marks. In clamped AlScN it's 6 times. Films switch by nuclei and moving walls.", "That slope's relative changes, against those of coercive fields: the changes are 39% off; 12 of 14 go the right way. This met our marks.", "Barriers have no measured values. Other dopants weren't checked, nor the effects of vacancies.", "VASP's r²SCAN+rVV10 differs by 1% on 6 barriers (of 228 meV per formula unit on average).", "In undoped crystals, on 24 barriers (of 409 meV per formula unit on average), the differences from the RPA are 3% for r²SCAN+rVV10, 4% for r²SCAN, 8% for PBEsol, 4% for LDA and 2% for HSE06.", "The free path is searched twice, the second time harder, and the lower sound one is kept. ", "Our DFT code warns that the Berry phases' mesh is coarse, but 2×2×4 k-points changed 7 polarisations by 0.2% at most.", "Another quasi-random arrangement of the dopants changed 12 uniform barriers by 4% on average, and 19 meV per formula unit at most."], "doubts": ["Some of these results are doubtful; see the notes after them."], "starting_state": {"r²SCAN+rVV10": {"a_A": 3.141, "c_A": 4.947, "c_over_a": 1.575, "mean_u": 0.3911, "least_and_most_buckling_of_a_column_A": [-0.14, 0.68], "volume_per_cation_site_A3": 21.13, "by_element": {"Al": {"coordination": 3.9, "bond_A": 1.881, "bader_charge_e": 2.5}, "V": {"coordination": 3.8, "bond_A": 1.836, "bader_charge_e": 1.95}, "Li": {"coordination": 3.7, "bond_A": 2.021, "bader_charge_e": 0.88}, "N": {"coordination": 3.8, "bond_A": 1.885, "bader_charge_e": -2.23}}, "moment_muB": 2.0}, "gap_eV": {"r²SCAN+rVV10": 0.03, "HSE06": 0.75}}, "uniform_reversal": {"by the layered hexagonal structure": {"motion": "Each buckled layer flattens, and buckles the other way.", "barrier_meV_per_formula_unit": {"r²SCAN+rVV10": 57.2, "HSE06": 64.4}, "no_polarisation": {"r²SCAN+rVV10": "The gap falls under 0.15 eV on this route."}, "reversed_state's_energy_meV_per_formula_unit": {"r²SCAN+rVV10": -14.7}, "r²SCAN+rVV10": {"images": {"energy_meV_per_formula_unit": [0.0, 5.4, 20.1, 36.3, 48.6, 55.3, 57.2, 51.4, 56.3, 47.1, 23.0, -1.4, -14.7], "largest_force_left_eV_per_A": 0.08}}, "top": {"r²SCAN+rVV10": {"a_A": 3.276, "c_A": 4.266, "c_over_a": 1.302, "mean_u": 0.4783, "least_and_most_buckling_of_a_column_A": [-0.22, 0.37], "volume_per_cation_site_A3": 19.82, "by_element": {"Al": {"coordination": 4.3, "bond_A": 1.919, "bader_charge_e": 2.52}, "V": {"coordination": 4.1, "bond_A": 1.873, "bader_charge_e": 1.97}, "Li": {"coordination": 4.5, "bond_A": 2.037, "bader_charge_e": 0.87}, "N": {"coordination": 4.2, "bond_A": 1.922, "bader_charge_e": -2.25}}, "moment_muB": 2.0}, "gap_eV": {"r²SCAN+rVV10": 0.26, "HSE06": 0.66}}}}, "lowest_free_path_found": {"search": "PET-MAD relaxed 10 paths, towards 1 reversed state. The one that was kept, by its r²SCAN+rVV10 top, began as the route by the layered hexagonal structure, taken by single columns. It has 20 high summits in PET-MAD, of which r²SCAN+rVV10 refined 1.", "barrier_meV_per_formula_unit": {"r²SCAN+rVV10": 49.5, "HSE06": 58.9}, "r²SCAN+rVV10": {"barrier_eV_per_cell": 2.38, "barrier_over_the_lowest_uniform_one": 0.87, "columns_at_the_top": {"under a fifth of the way": 7, "on their way": 1, "over four fifths of the way": 16}}, "top": {"r²SCAN+rVV10": {"a_A": 3.151, "c_A": 5.022, "c_over_a": 1.594, "mean_u": 0.5359, "least_and_most_buckling_of_a_column_A": [-0.7, 0.65], "volume_per_cation_site_A3": 21.59, "by_element": {"Al": {"coordination": 3.8, "bond_A": 1.876, "bader_charge_e": 2.5}, "V": {"coordination": 3.8, "bond_A": 1.814, "bader_charge_e": 1.97}, "Li": {"coordination": 3.7, "bond_A": 2.029, "bader_charge_e": 0.88}, "N": {"coordination": 3.7, "bond_A": 1.878, "bader_charge_e": -2.23}}}, "gap_eV": {"r²SCAN+rVV10": 0.22, "HSE06": 0.91}}}, "changes": {"from": "AlN, stress-free", "the barrier to uniform reversal by the layered hexagonal structure, in meV per formula unit": {"r²SCAN+rVV10": -169.0, "HSE06": -159.2, "methods_agree_on_the_sign": "yes among these, but the wurtzite phase isn't kept in r²SCAN, PBEsol and LDA"}, "the barrier on the lowest free path found, in meV per formula unit": {"r²SCAN+rVV10": -45.5, "HSE06": -33.1, "methods_agree_on_the_sign": "yes among these, but the wurtzite phase isn't kept in r²SCAN, PBEsol and LDA"}}, "r²SCAN+rVV10_structure_at_the_top_by_the_layered_hexagonal_structure": {"cell_A": [[9.828, 0.0, 0.0], [0.0, 11.348, 0.0], [0.0, 0.0, 8.531]], "fractional_positions": {"Al": "0.9982 0.9984 0.9821; 0.1676 0.2510 0.9659; 0.0089 0.1652 0.2285; 0.1682 0.4127 0.2236; 0.0005 0.9962 0.4835; 0.1729 0.2452 0.4970; 0.0011 0.1643 0.7337; 0.1595 0.4143 0.7330; 0.9990 0.4994 0.9794; 0.9990 0.6665 0.2316; 0.1743 0.9221 0.2541; 0.9980 0.4995 0.4776; 0.1671 0.7469 0.5031; 0.9935 0.6641 0.7265; 0.1797 0.9151 0.7236; 0.3377 0.1695 0.2427; 0.4976 0.4138 0.2213; 0.5012 0.2498 0.5067; 0.3315 0.4997 0.9829; 0.4904 0.7560 0.9399; 0.4912 0.9261 0.2368; 0.5015 0.7458 0.4958; 0.5158 0.9148 0.6943; 0.8341 0.2490 0.9710; 0.6577 0.1644 0.2145; 0.6715 0.0008 0.4670; 0.8323 0.2460 0.4875; 0.6714 0.1598 0.7422; 0.8359 0.4140 0.7324; 0.6646 0.5001 0.9553; 0.8291 0.7525 0.9719; 0.8288 0.9228 0.2120; 0.6666 0.4993 0.4988; 0.8308 0.7542 0.4828; 0.6713 0.6666 0.7313; 0.8343 0.9209 0.7445", "V": "0.1637 0.7510 0.9578; 0.4954 0.2543 0.9500; 0.3309 0.6718 0.2114; 0.3336 0.4985 0.5043; 0.8289 0.4119 0.2238; 0.6646 0.6680 0.2166", "Li": "0.3228 0.0156 0.9959; 0.3398 0.0061 0.4614; 0.3412 0.1539 0.7270; 0.5041 0.4200 0.7309; 0.3355 0.6670 0.7218; 0.6485 0.9978 0.9779", "N": "0.0058 0.9984 0.2169; 0.1683 0.2516 0.2114; 0.0004 0.1655 0.4659; 0.1676 0.4188 0.4629; 0.0062 0.9990 0.7255; 0.1549 0.2545 0.7262; 0.9989 0.1654 0.9732; 0.1640 0.4215 0.9685; 0.9981 0.4984 0.2194; 0.1681 0.7489 0.2115; 0.9987 0.6664 0.4634; 0.1635 0.9086 0.4828; 0.9978 0.5005 0.7146; 0.1557 0.7461 0.7266; 0.9951 0.6651 0.9733; 0.1525 0.8992 0.9704; 0.3295 0.0049 0.2256; 0.5016 0.2541 0.2065; 0.3383 0.1798 0.4685; 0.4989 0.4227 0.4576; 0.3585 0.9647 0.7822; 0.5163 0.2506 0.7304; 0.3406 0.1881 0.9742; 0.4977 0.4229 0.9763; 0.3308 0.5049 0.2015; 0.4967 0.7527 0.2025; 0.3326 0.6615 0.4589; 0.5099 0.9067 0.4716; 0.3235 0.4951 0.6999; 0.5124 0.7452 0.7129; 0.3300 0.6656 0.9738; 0.4630 0.9177 0.9330; 0.6605 0.9992 0.2250; 0.8352 0.2544 0.2145; 0.6678 0.1713 0.4588; 0.8322 0.4151 0.4631; 0.6776 0.0014 0.6997; 0.8356 0.2489 0.7217; 0.6671 0.1744 0.9750; 0.8346 0.4177 0.9684; 0.6694 0.5017 0.2094; 0.8274 0.7452 0.2130; 0.6678 0.6630 0.4583; 0.8384 0.9143 0.4559; 0.6810 0.5048 0.7206; 0.8341 0.7519 0.7187; 0.6618 0.6685 0.9664; 0.8379 0.9126 0.9758"}}, "notes_on_the_results": {"doubts": ["In r²SCAN, the wurtzite phase had 1 of its 24 columns turn over. It ended with a mean buckling of 0.54 Å, 0 columns flat, and its atoms 0.11 Å rms sideways from their sites.", "In PBEsol, the wurtzite phase had 1 of its 24 columns turn over. It ended with a mean buckling of 0.52 Å, 0 columns flat, and its atoms 0.11 Å rms sideways from their sites.", "In LDA, the wurtzite phase had 1 of its 24 columns turn over. It ended with a mean buckling of 0.51 Å, 0 columns flat, and its atoms 0.11 Å rms sideways from their sites.", "The search for electronic states lowered the wurtzite phase by 0.64 eV a cell in r²SCAN+rVV10 and 1.23 eV a cell in HSE06. The lower energy is used, but the atoms weren't relaxed again in that state.", "In r²SCAN+rVV10 the wurtzite phase has almost no gap, for which these k-points are few.", "In images of the route by the layered hexagonal structure, our DFT code warned of changed_order.", "The search for electronic states lowered the top of the route by the layered hexagonal structure by 0.64 eV a cell in r²SCAN+rVV10 and 1.27 eV a cell in HSE06. The lower energy is used, but the atoms weren't relaxed again in that state.", "The search for electronic states lowered the free path's top by 0.49 eV a cell in r²SCAN+rVV10 and 1.08 eV a cell in HSE06. The lower energy is used, but the atoms weren't relaxed again in that state.", "In the r²SCAN+rVV10 relaxation's own k-point and electronic state, the free path's top lies at 46.1 meV per formula unit, and not 49.5."]}, "run_times": ["one route's r²SCAN+rVV10 relaxations and elastic bands in our DFT code, with starts and steps from PET-MAD (96 atoms): 1,026 s on 8 vCPUs (AMD EPYC 9755).", "a search for paths with PET-MAD, and its r²SCAN+rVV10 saddles in our DFT code, 2 runs (96 atoms): 3,264 to 5,978 s each on 16 vCPUs (Intel Xeon 6975P-C).", "r²SCAN+rVV10 single points in our DFT code, with a search for lower electronic states and Bader charges (96 atoms): 4,268 s on 8 vCPUs (AMD EPYC 9755).", "the phases, bands and saddle relaxed again in r²SCAN, in our DFT code, with steps from PET-MAD (96 atoms): 244 s on 8 vCPUs (AMD EPYC 9755).", "r²SCAN single points in our DFT code, with a search for lower electronic states (96 atoms): 958 s on 8 vCPUs (AMD EPYC 9755).", "the phases, bands and saddle relaxed again in PBEsol, in our DFT code, with steps from PET-MAD (96 atoms): 321 s on 8 vCPUs (Intel Xeon 6975P-C).", "PBEsol single points in our DFT code, with a search for lower electronic states (96 atoms): 388 s on 8 vCPUs (AMD EPYC 9755).", "the phases, bands and saddle relaxed again in LDA, in our DFT code, with steps from PET-MAD (96 atoms): 155 s on 8 vCPUs (AMD EPYC 9755).", "LDA single points in our DFT code, with a search for lower electronic states (96 atoms): 350 s on 8 vCPUs (AMD EPYC 9755).", "HSE06 single points in our DFT code, with a search for lower electronic states (96 atoms): 258 s on one H100.", "r²SCAN+rVV10 single points in our DFT code, with a search for lower electronic states and Berry phases (96 atoms): 5,989 s on 8 vCPUs (AMD EPYC 9755)."]}